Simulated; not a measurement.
{"formula": "KCaRhH6", "space_group": "F-43m", "property": "elastic stiffness", "method": {"name": "r²SCAN, from the stresses under strains of about 1% with the atoms relaxed, at 0 K", "program": "dft", "known_error": "In our tests of r²SCAN on semiconductors and insulators without moments, the bulk modulus was typically 6% from the measured one (167 crystals), and the shear modulus 4%, mostly too high (57)."}, "notes": ["The constants are the independent ones, in Voigt's notation.", "The first three moduli are a polycrystal's, as Hill's means of Reuss's and Voigt's bounds, and they give the sound speeds and the Debye temperature. The hydrostatic bulk modulus is a single crystal's, in the limit of zero pressure. The minimum conductivity is Cahill's estimate of what vibrations alone would carry in the same solid fully disordered, at high temperature, and isn't the crystal's.", "An elastically stable crystal can still have unstable vibrations.", "The remaining notes are on the crystal's structure and ground state.", "The gap in r²SCAN is typically 20 to 30% too narrow, by our tests."], "values": {"bulk_modulus_GPa": 39.2, "shear_modulus_GPa": 21.8, "young_modulus_GPa": 55.2, "poisson_ratio": 0.27, "elastically_stable": true, "elastic_constants_GPa": {"C11": 73.7, "C12": 21.9, "C44": 19.5}, "density_g_per_cm3": 2.95, "hydrostatic_bulk_modulus_GPa": 39.2, "bulk_modulus_bounds_GPa": [39.2, 39.2], "shear_modulus_bounds_GPa": [21.6, 22.1], "universal_anisotropy_index": 0.11, "bulk_over_shear_modulus": 1.79, "young_moduli_along_x_y_z_GPa": [63.7, 63.7, 63.7], "linear_compressibilities_along_x_y_z_per_TPa": [8.51, 8.51, 8.51], "longitudinal_sound_speed_km_per_s": 4.81, "transverse_sound_speed_km_per_s": 2.72, "mean_sound_speed_km_per_s": 3.02, "debye_temperature_K": 396, "minimum_lattice_thermal_conductivity_W_per_m_K": 1.1}, "structure": {"cell": {"a": 7.51}, "sites": [["K", "4a", 0, 0, 0], ["Ca", "4b", 0.5, 0.5, 0.5], ["Rh", "4c", 0.25, 0.25, 0.25], ["H", "24g", 0.0291, 0.25, 0.25]], "relaxed_in": "r²SCAN", "starting_structure": "a calculated one, made by putting other elements into a structure from the Materials Project or the Crystallography Open Database and relaxing it with the learned potential PET-OMat"}, "ground_state": {"method": "r²SCAN", "program": "dft", "energy_above_hull_meV_per_atom": 0, "magnetic_order": "none"}, "run_times": {"this_property": ["r²SCAN relaxation in a fixed cell for the elastic constants, 3 runs (9 atoms, 6×6×6 k-mesh): from 7 s (1 step) to 27 s (5 steps) on 4 vCPUs (Intel Xeon), summing to 60 s."]}}